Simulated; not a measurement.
{"formula": "KGd2CuSe4", "space_group": "Cmcm", "property": "lattice thermal conductivity", "of": {"temperature_K": 300}, "method": {"name": "the phonons' Boltzmann equation with three-phonon, four-phonon and isotope scattering but none by spins, and wave-like tunnelling between branches, on forces from r²SCAN+rVV10", "program": "The DFT code, phono3py 4.13 and FourPhonon 1.3, with our own scripts for the force constants", "known_error": "In our test of r²SCAN near 300 K on 44 crystals that are bonded in three dimensions, it lay typically 13% above single crystals' measured values and 50% above polycrystals', and one in ten was off by a factor of 2. None of those was a metal or a magnet, or held hydrogen."}, "notes": ["The crystal is taken as perfectly ordered, and any mixing of its elements on one kind of site, as in a solid solution, would usually lower the conductivity, and greatly if their masses differ widely.", "The conductivity is a mean over directions, for the perfect lattice as it is at 0 K, whether or not that survives to this temperature.", "The force constants were fitted to the forces in 86 randomly displaced supercells, with Born charges found by perturbation theory with PBEsol, on the crystal as relaxed in that.", "The forces are those of the antiferromagnetic state that was calculated, at 0 K. Heat that the spins carry is left out, and so is their scattering of phonons. That scattering would lower the lattice's part, above all where the spins are disordered. In our test at 300 K, MnF₂, MnO and MnTe, and NiO and Fe₂O₃ with a U, came out at 0.7 to 1.4 times their measured conductivities, but Cr₂O₃ at 3.4 times.", "The strongest bonds set the cubic forces' share, which says little of a loosely held atom.", "The carriers' medians are weighted by the heat that each mode carries, and that of the free path needn't be the product of the other two. These medians follow whichever modes still carry the heat, so more scattering can raise them.", "Branches are counted from the lowest at each wavevector.", "The phonons' mesh has 750 wavevectors, and a listed mode's share of the heat is that of all its equivalent wavevectors together. The modes nearest Γ also stand for the longer waves that the mesh misses, so their shares, and those of the lowest frequencies, depend on the mesh.", "Tunnelling between branches is in the conductivity, and is left out of the shares of the heat and of the medians.", "An element's sites are numbered in the order in which the structure lists them.", "The heat capacity and the diffusivity too are the vibrations' alone.", "Wavevectors q are in the reciprocal axes of the conventional cell.", "The remaining notes are on the crystal's structure and ground state.", "r²SCAN+rVV10 can choose the wrong magnetic order, or give one to a crystal that really has none."], "caution": "The crystal's structure or ground state is in some doubt; see the notes after the results.", "structure": {"cell": {"a": 4.115, "b": 13.994, "c": 14.285}, "sites": [["K", "4c", 0, 0.1108, 0.25], ["Gd", "8f", 0, 0.3652, 0.0639], ["Cu", "4c", 0, 0.8402, 0.25], ["Se", "4a", 0, 0, 0], ["Se", "4c", 0, 0.4357, 0.25], ["Se", "8f", 0, 0.2664, 0.6143]], "relaxed_in": "r²SCAN+rVV10", "starting_structure": "a calculated one from the Materials Project"}, "values": {"conductivity_W_per_m_K": 2.1, "conductivity_by_axis_W_per_m_K": {"a": 3.0, "b": 1.6, "c": 1.6}, "isotopically_pure_conductivity_W_per_m_K": 2.1, "conductivity_in_100_nm_grains_W_per_m_K": 1.5, "conductivity_by_axis_within_one_100_nm_grain_W_per_m_K": {"a": 2.4, "b": 0.97, "c": 1.1}, "frequency_below_which_heat_is_carried_in_100_nm_grains_cm-1": {"50%": 46, "90%": 108}, "percent_of_heat_by_the_lowest_three_branches_in_100_nm_grains": 49, "lattice_thermal_diffusivity_mm2_per_s": 1.3, "isochoric_heat_capacity_MJ_per_m3_K": 1.56, "heat_carriers": {"median_free_path_nm": 28, "median_speed_km_per_s": 1.8, "median_lifetime_ps": 14, "percent_of_heat_capacity_that_carries_half_the_heat": 1.1}, "frequency_below_which_heat_is_carried_cm-1": {"50%": 37, "90%": 93}, "percent_of_heat_by_frequency_cm-1": {"0 to 20": 25, "20 to 40": 28, "40 to 60": 23, "60 to 80": 10, "80 to 100": 5, "100 to 120": 2, "120 to 140": 2, "over 140": 4}, "percent_of_heat_by_branch": {"1": 22, "2": 23, "3": 15, "4": 9, "5": 6, "6": 3, "7 to 48": 22}, "modes_that_carry_the_most_heat": [{"branch": 3, "at": "q = (0, 1/5, 0)", "equivalent_wavevectors": 2, "frequency_cm-1": 16, "speed_km_per_s": 3.4, "lifetime_ps": 130, "percent_of_heat": 3.8}, {"branch": 2, "at": "q = (1/15, 1/5, 0)", "equivalent_wavevectors": 4, "frequency_cm-1": 15, "speed_km_per_s": 2.1, "lifetime_ps": 140, "percent_of_heat": 2.7}, {"branch": 2, "at": "q = (1/15, 0, 1/5)", "equivalent_wavevectors": 4, "frequency_cm-1": 17, "speed_km_per_s": 2.3, "lifetime_ps": 93, "percent_of_heat": 2.3}, {"branch": 3, "at": "q = (0, 0, 1/5)", "equivalent_wavevectors": 2, "frequency_cm-1": 18, "speed_km_per_s": 3.5, "lifetime_ps": 77, "percent_of_heat": 2.3}, {"branch": 1, "at": "q = (0, 1/5, 1/5)", "equivalent_wavevectors": 4, "frequency_cm-1": 13, "speed_km_per_s": 1.8, "lifetime_ps": 140, "percent_of_heat": 2.0}, {"branch": 2, "at": "q = (1/15, 1/5, 1/5)", "equivalent_wavevectors": 8, "frequency_cm-1": 20, "speed_km_per_s": 2.2, "lifetime_ps": 49, "percent_of_heat": 2.0}, {"branch": 1, "at": "q = (1/15, 1/5, 1/5)", "equivalent_wavevectors": 8, "frequency_cm-1": 17, "speed_km_per_s": 2.0, "lifetime_ps": 51, "percent_of_heat": 1.7}, {"branch": 3, "at": "q = (0, 1/5, 1/5)", "equivalent_wavevectors": 4, "frequency_cm-1": 23, "speed_km_per_s": 3.0, "lifetime_ps": 32, "percent_of_heat": 1.2}], "heat_capacity_weighted_anharmonic_linewidth_percent_of_frequency": 1.9, "cubic_forces_at_classical_thermal_displacements_percent_of_harmonic": 21, "four_phonon_percent_of_heat_carrying_phonons_scattering": 15, "tunnelling_percent_of_conductivity": 7}, "ground_state": {"method": "r²SCAN+rVV10", "program": "dft", "energy_above_hull_meV_per_atom": 0, "magnetic_order": "antiferromagnetic"}, "notes_on_the_results": {"notes": ["The conductivity would be 22% higher without four-phonon scattering, and 1% lower in the relaxation-time approximation.", "Our own correction for the longest sound waves, which phono3py's mesh samples poorly, gives 10% of the conductivity.", "The grains' walls are taken to scatter every phonon. The conductivity in grains includes 0.15 W/(m K) of tunnelling, which was calculated again with the walls' scattering added to the modes' widths. The values by axis within one grain include tunnelling.", "Tunnelling isn't calculated again for the mean values without four-phonon scattering and with one isotope of each element, but is held at 0.15 W/(m K).", "By the fitted force constants, the lowest optical mode at Γ is 25 cm⁻¹, moving the atoms mostly along b, with 46% of its kinetic energy on Se (23% on Se1 and 21% on Se3) and 44% on Gd; and the lowest mode of the waves that double the cell, at q = (0, 0, 1/2), is 18 cm⁻¹, moving the atoms mostly along b, with 45% of its kinetic energy on Gd and 43% on Se (21% on Se3 and 15% on Se1). Under 40 cm⁻¹ the fit can be off by tens of cm⁻¹, and can hide a weak instability. A mode can be low because its atoms are heavy, so these shares needn't show which atom is held most loosely.", "A separate calculation of its harmonic spectrum, by frozen waves, found no imaginary mode at its own wavevectors.", "The remaining notes are on the crystal's structure and ground state.", "At its size, the gap in r²SCAN+rVV10 is typically 20 to 40% too narrow, by our tests, and can be under half the real one."]}, "run_times": {"this_property": ["Drawing of randomly displaced supercells: 2 s on 4 vCPUs (AMD EPYC).", "r²SCAN+rVV10 single point, 90 runs (spin-polarised): from 23 s (48 atoms, 4 k-points) to 3.6 min (80 atoms, 16 k-points) on 16 vCPUs, summing to 99 min.", "PBEsol single point, 2 runs (16 atoms, spin-polarised): 28 s (24 k-points) and 60 s (96 k-points) on 4 vCPUs (AMD EPYC).", "PBEsol relaxation (16 atoms, 48 k-points, spin-polarised, 5 steps): 30 s on 16 vCPUs (AMD EPYC).", "PBEsol single point with band energies, 2 runs (16 atoms, 96 k-points, spin-polarised): 27 s (bands at 15 k-points) and 49 s (bands at 84 k-points) on 16 vCPUs (AMD EPYC).", "PBEsol DFPT permittivity and Born charges with their ground state (16 atoms, 80 k-points, further k-points of its own for the field's response, spin-polarised): 4.8 min on 16 vCPUs (AMD EPYC).", "phono3py and FourPhonon, phonon Boltzmann transport with three-phonon scattering and randomly sampled four-phonon processes, after a fit of force constants to given forces (16 atoms, 750 three-phonon q-points): 7.7 min on 16 vCPUs (AMD EPYC).", "Together these used 30 vCPU-hours."]}}